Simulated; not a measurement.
{"formula": "Pt4ZnSi3", "space_group": "Pm", "property": "relaxed structure and formation energy", "method": {"name": "r²SCAN", "program": "our DFT code", "known_error": "On alloys and other crystals with few anions or none in our tests, it missed measured formation enthalpies by 0.05 eV per atom and volumes by 1.5% on average. Its competing phases and elements may have used any of our builds. Put on one zero, their energies agreed within 0.13 meV per atom in nine of ten, but about one magnetic run in fifty ended in another state."}, "notes": ["A learned potential took the relaxation's first steps, and DFT finished it. No distortion of lower symmetry was looked for, except any that an order of spins or orbitals brings, so the crystal may be unstable against one.", "The values with spin–orbit coupling rest on a further run, with no atom moved. All the others leave it out. In our tests on six compounds, our DFT code and VASP differed by 0.01 eV per atom on average in the coupling's effect on the formation energy.", "The hull is built from a list of measured and predicted phases of these elements, in the same method. Most of those were relaxed by a learned potential and then loosely by DFT, which in a few left the potential's cell as it was.", "In our tests the cohesive energies of 22 transition metals missed by 0.4 eV per atom on average, and a compound carries its elements' errors in proportion.", "The states at the Fermi level are averaged over about 0.1 eV.", "A label such as Pt1 counts that element's sites, in the structure's order.", "The formation energy is relative to fcc Pt, hcp Zn and diamond Si.", "Our list of phases has no other structure of this formula, so none was compared."], "values": {"formation_energy_eV_per_atom": -0.703, "energy_above_hull_meV_per_atom": 0, "cohesive_energy_eV_per_atom": 5.48, "band_gap_eV": 0.0, "states_at_fermi_level_per_eV_per_atom": 0.21, "unenhanced_sommerfeld_coefficient_mJ_per_K2_per_mol_of_atoms": 0.49, "density_g_per_cm3": 12.8, "volume_Å3_per_atom": 15.07, "magnetic_order": "none", "formation_energy_with_spin_orbit_eV_per_atom": -0.679, "band_gap_with_spin_orbit_eV": 0.0, "states_at_fermi_level_with_spin_orbit_per_eV_per_atom": 0.21, "dimensions_of_bonding": 3, "is_polar": true, "nearest_neighbours_Å": {"Pt–Si": 2.38, "Pt–Zn": 2.54}, "neighbours": {"Pt1": "5 Si (2 at 2.41, 1 at 2.48 and 2 at 2.72 Å), 1 Zn at 2.55 Å and 4 Pt (1 at 2.79, 1 at 2.88 and 2 at 3.09 Å)", "Pt2": "5 Si (3 at 2.44 and 2 at 2.64 Å), 1 Zn at 2.59 Å and 4 Pt (1 at 2.79, 1 at 2.88 and 2 at 2.91 Å)", "Pt3": "4 Si (2 at 2.42, 1 at 2.43 and 1 at 2.55 Å), 2 Zn at 2.61 Å and 4 Pt (1 at 2.79, 1 at 3.00 and 2 at 3.09 Å)", "Pt4": "4 Si (1 at 2.38, 2 at 2.52 and 1 at 2.53 Å), 2 Zn at 2.54 Å and 4 Pt (1 at 2.79, 2 at 2.91 and 1 at 3.00 Å)", "Zn": "6 Pt at 2.54 to 2.61 Å and 2 Si at 2.79 Å", "Si1": "6 Pt at 2.42 to 2.52 Å and 2 Si at 2.87 Å", "Si2": "6 Pt at 2.43 to 2.72 Å and 2 Zn at 2.79 Å", "Si3": "6 Pt at 2.38 to 2.64 Å and 2 Si at 2.87 Å"}, "shortest_distances_of_other_pairs_Å": {"Zn–Zn": 3.51}, "lowest_mixture_of_other_formulas": [{"formula": "PtSi", "space_group": "Pnma", "share_of_atoms": 0.75, "formation_energy_eV_per_atom": -0.69, "structure_is_from": "the Materials Project"}, {"formula": "PtZn", "space_group": "P4/mmm", "share_of_atoms": 0.25, "formation_energy_eV_per_atom": -0.632, "structure_is_from": "the Materials Project"}], "energy_above_that_mixture_meV_per_atom": -28}, "structure": {"cell": {"a": 5.585, "b": 3.512, "c": 6.149, "beta": 89.82}, "sites": [["Pt", "1a", 0, 0, 0], ["Pt", "1a", 0.4914, 0, 0.0827], ["Pt", "1b", 0.0081, 0.5, 0.5856], ["Pt", "1b", 0.4892, 0.5, 0.461], ["Zn", "1a", 0.6865, 0, 0.7002], ["Si", "1a", 0.1837, 0, 0.3658], ["Si", "1b", 0.3335, 0.5, 0.8478], ["Si", "1b", 0.8153, 0.5, 0.2104]], "relaxed_in": "r²SCAN", "before_relaxation": {"source": "a guess, made by putting other elements into another crystal's structure, and relaxing or resizing it with learned potentials", "space_group": "Pm", "cell": {"a": 5.578, "b": 3.525, "c": 6.175, "beta": 90.01}, "sites": [["Pt", "1a", 0, 0, 0], ["Pt", "1a", 0.4908, 0, 0.0872], ["Pt", "1b", 0.0007, 0.5, 0.5833], ["Pt", "1b", 0.4832, 0.5, 0.4629], ["Zn", "1a", 0.6789, 0, 0.7035], ["Si", "1a", 0.1798, 0, 0.365], ["Si", "1b", 0.3251, 0.5, 0.8504], ["Si", "1b", 0.8095, 0.5, 0.211]]}}, "notes_on_the_results": {"notes": ["The relaxed crystal is itself among the listed phases, one built by analogy with a form of Pt₄GeSi₃.", "No lower state came from starting with parallel spins."]}, "run_times": {"relaxation_and_ground_state": ["The learned potential PET-MAD, first guess at the structure, which DFT may not use (8 atoms): 9 s on 4 vCPUs (AMD EPYC).", "Our DFT code, r²SCAN single point, 4 runs (8 atoms): from 11 s (280 k-points, light settings) to 26 s (280 k-points, spin-polarised, light settings) on 4 vCPUs (AMD EPYC), summing to 73 s.", "Our DFT code, r²SCAN single point (8 atoms, 672 k-points): 12 s on 16 vCPUs (AMD EPYC).", "Our DFT code, r²SCAN relaxation, 2 runs (8 atoms): 11 s (320 k-points, 6 steps) and 24 s (672 k-points, 5 steps) on 16 vCPUs (AMD EPYC).", "Our DFT code, r²SCAN single point with band energies (8 atoms, 400 k-points, bands at 492 k-points): 16 s on 16 vCPUs (AMD EPYC).", "Our DFT code, r²SCAN single point with density of states (8 atoms, 160 k-points, 1,280-point k-mesh for the density of states): 14 s on 16 vCPUs (AMD EPYC).", "Our DFT code, r²SCAN+SOC single point with density of states (8 atoms, 160 k-points, 1,280-point k-mesh for the density of states): 41 s on 16 vCPUs (AMD EPYC).", "Together these used 37 vCPU-minutes."]}}